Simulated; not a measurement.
{"formula": "NaIO4", "space_group": "I4_1/a", "property": "the electronic and static permittivities, Born charges and optical vibrations at Γ", "method": {"name": "the dielectric response, starting from the crystal as relaxed in r²SCAN0", "program": "our DFT code", "run_in": "r²SCAN0", "as_run": ["Our DFT code calculated the response to a field and the vibrations at Γ by perturbation theory in r²SCAN0, for the relaxed crystal. The force constants come from a coarser k-mesh than usual, and are corrected by the change that r²SCAN shows between the two."], "by_quantity": ["birefringence: r²SCAN0, of the electrons alone, at long wavelengths; in size", "refractive index: r²SCAN0, of the electrons alone, at long wavelengths"], "in_general": "Perturbation theory gives the electronic permittivity and, except in most magnets, the Born charges. Where it can't take the ground state's functional, another stands in. Harmonic vibrations give the ions' part. Against measurements, r²SCAN's electronic permittivity was typically 5% off (HSE06's 2%), at worst 31% high or 66% low, and the top frequency 3%. Across 120 crystals, r²SCAN's static permittivity was typically 4% off below 20, and 21% above. Our DFT code gives the electrons' response and force constants. A repeat uses VASP. Our own scripts take slopes where runs give only forces or Berry phases, impose symmetry and sum rules, find the modes, and apply Gonze and Lee's formulas."}, "notes": ["Our DFT code calculated the response to a field and the vibrations at Γ by perturbation theory in r²SCAN0, for the relaxed crystal. The force constants come from a coarser k-mesh than usual, and are corrected by the change that r²SCAN shows between the two."], "structure": {"origin_choice": 2, "cell": {"a": 5.29, "c": 11.711}, "sites": [["Na", "4a", 0, 0.25, 0.125], ["I", "4b", 0, 0.25, 0.625], ["O", "16f", 0.1521, 0.0165, 0.7066]], "relaxed_in": "r²SCAN0", "starting_structure": "a measured one from the Crystallography Open Database"}, "values": {"electronic_permittivity": 2.73, "static_permittivity": 7.7, "refractive_index": 1.651, "birefringence": 0.034, "lowest_optical_vibration_at_Γ_in_cm⁻¹": 101, "highest_vibration_at_Γ_without_the_longitudinal_shift_in_cm⁻¹": 899, "highest_vibration_at_Γ_with_the_longitudinal_shift_in_cm⁻¹": 925}, "notes_on_the_results": {"notes": ["Electronic permittivity ε∞, with the ions held: 2.69 in the plane of a and b and 2.80 along c, with a mean of 2.73. Well below the gap and above the vibrations, the mean gives a refractive index of 1.651, and the birefringence is 0.034, with the higher index for a field along c.", "Born charges in e, as means over directions: Na +1.27, I +3.79 (principal values +3.49, +3.49 and +4.39), O −1.27 (principal values −1.66, −1.13 and −1.00).", "Static permittivity, with the ions free and the cell held: 7.51 in the plane of a and b and 8.04 along c, with a mean of 7.69. Of the 4.96 that the ions add to the mean, 1.70 comes from the vibration at 131 cm⁻¹ (kinetic energy 83% O and 17% Na), 0.97 from that at 240 cm⁻¹ (85% O and 15% I) and 0.81 from that at 158 cm⁻¹ (72% Na and 21% O). The lowest vibration that adds 0.1 or more is at 122 cm⁻¹ (88% Na), and adds 0.62. The polar vibrations' mean frequency, weighted by what each adds and taken over inverse squares, is 159 cm⁻¹.", "Optical vibrations at Γ, without the longitudinal shift, run from 101 to 899 cm⁻¹, and number 33. The lowest one's kinetic energy is 68% I, 17% O and 15% Na, and the highest one's 84% O and 16% I. With the field that a long polar wave brings, the highest frequency in any direction is 925 cm⁻¹."]}, "run_times": {"this_calculation": ["Our DFT code, r²SCAN0 DFPT Γ-point phonons with their ground state (12 atoms, 32 k-points): 5.8 min on 16 vCPUs (AMD EPYC).", "Our DFT code, r²SCAN DFPT Γ-point phonons with their ground state, 2 runs (12 atoms): 29 s (32 k-points) and 2.4 min (5×5×5 k-mesh) on 16 vCPUs (AMD EPYC).", "Our DFT code, r²SCAN0 single point (12 atoms, 32 k-points): 27 s on 16 vCPUs (AMD EPYC).", "Our DFT code, r²SCAN0 DFPT permittivity and Born charges with their ground state (12 atoms, 32 k-points): 3.0 min on 16 vCPUs (Intel Xeon).", "Together these used 3.2 vCPU-hours."]}}